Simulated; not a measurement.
{"formula": "KFe3(SO4)2(OH)6", "space_group": "R-3m", "property": "magnetic ground state among collinear orders", "method": {"name": "r²SCAN+U (U = 2.5 eV on Fe)", "program": "dft", "known_error": "On oxides and halides with a U in our tests, it told rightly whether a magnet has a net moment or is an antiferromagnet in 158 of 184, missed measured ordered moments by 0.3 μB on average, and gave an order to 10 of 11 that really have none. Its competing phases and elements may have used one too. Put on one zero, their energies agreed within 0.13 meV per atom in nine of ten, but about one magnetic run in fifty ended in another state."}, "notes": ["The moments are spins alone, and a site's is that within a sphere whose radius is about 0.4 of its atom's shortest bond.", "A label such as O2 counts that element's sites, in the structure's order.", "In our tests on oxides, the gap in r²SCAN with a U missed measured ones by 0.5 eV on average, and was about as often too wide as too narrow."], "caution": "Some of these results are doubtful; see the notes after them.", "values": {"magnetic_order": "ferrimagnetic", "kind_of_order_is_decided_in_this_method": false, "net_moment_μB_per_formula_unit": 5.0, "magnetisation_T": 0.22, "site_moments_μB": {"Fe": [4.05, -4.02], "O2": [0.05, -0.05], "O3": [0.08, 0.0]}, "list_of_orders": [{"order": "spins opposed in 2/3 of the Fe–Fe pairs at 3.67 Å, 1/3 at 6.11 Å and 1/3 at 6.36 Å", "energy_meV_per_magnetic_atom": -73}, {"order": "spins opposed in 2/3 of the Fe–Fe pairs at 3.67 Å, 2/3 at 6.11 Å and 1/3 at 6.36 Å", "energy_meV_per_magnetic_atom": -73}, {"order": "spins opposed in 2/3 of the Fe–Fe pairs at 3.67 Å, 1/3 at 6.11 Å and 2/3 at 6.36 Å", "energy_meV_per_magnetic_atom": -73}, {"order": "the ground state's order (spins opposed in 2/3 of the Fe–Fe pairs at 3.67 Å, 2/3 at 6.11 Å and 2/3 at 6.36 Å)", "energy_meV_per_magnetic_atom": -73}, {"order": "parallel spins", "energy_meV_per_magnetic_atom": 0}]}, "structure": {"cell": {"a": 7.335, "c": 17.155}, "sites": [["K", "3a", 0, 0, 0], ["Fe", "9d", 0.5, 0, 0.5], ["H", "18h", 0.1366, 0.8634, 0.5552], ["S", "6c", 0, 0, 0.3092], ["O", "6c", 0, 0, 0.3947], ["O", "18h", 0.1103, 0.8897, 0.7199], ["O", "18h", 0.1273, 0.8727, 0.1356]], "relaxed_in": "r²SCAN+U (U = 2.5 eV on Fe)", "starting_structure": "a calculated one from the Materials Project"}, "measured": ["The measured magnetic order is antiferromagnetic, k = (0, 0, 3/2), by neutron diffraction, on a powder, at low temperature (quoted by Wills, arXiv:cond-mat/0110624, 2001).", "A real order can be non-collinear, or repeat over a longer distance than any of the few arrangements that are calculated."], "ground_state": {"method": "r²SCAN+U", "program": "dft", "energy_above_hull_meV_per_atom": 0}, "notes_on_the_results": {"notes": ["By their coarse meshes of k-points, the list's energies can be several meV off.", "Learned potentials relaxed some other structures of this formula and put them higher, and DFT didn't calculate them, so one may still be lower.", "The magnetic order is undecided, since the lowest states are too close to rank with confidence. One of them has opposed spins and no net moment, and the values are for another. Spins are opposed in 2/3 of the Fe–Fe pairs at 3.67 Å.", "No state is clearly lower than this one, of those found from eight collinear starts. The list's distances and energies, per Fe, are from rougher runs with fewer k-points, on the structure relaxed from parallel spins. With the two compared states relaxed and with the full k-points, this state lies 75 meV per Fe below parallel spins. The gap depends on the order: in r²SCAN+U and on the same k-points, another state, with opposed spins and no net moment, has a gap that is 0.34 eV wider. The list leaves out further states, from −38 up.", "By our own fit to the orders' energies, the Fe–Fe pairs at 3.67 Å favour opposed spins, yet this order has 1/3 of them parallel. So a non-collinear order, which this search leaves out, is likely to be lower.", "In its magnetic order, a distortion shifts atoms by up to 0.01 Å, which is averaged out in the structure that is given."]}}